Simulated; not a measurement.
{"formula": "K2TiMo3O12", "space_group": "R-3m", "property": "Bader charges", "method": {"name": "r²SCAN, with Bader's analysis of the density", "program": "our DFT code", "known_error": "In our tests on over 100 crystals, our DFT code's and VASP's mean charges of an element differed by 0.01 e in the median, and by about 0.3 e at most, in perchlorates, where our DFT code's match a calculation with all the electrons."}, "notes": ["A Bader charge is not an oxidation state: in a salt it's usually smaller, and in an alloy it also counts how the atoms share the space.", "Our own script averages the atoms' charges, and gives any maximum of the density on a bond between two like atoms of a non-metal or metalloid to those atoms.", "The remaining notes are on the crystal's structure and ground state.", "The gap in r²SCAN is typically 20 to 30% too narrow, by our tests."], "values": {"mean_charges_e": {"K": 0.93, "Ti": 2.39, "Mo": 2.92, "O": -1.08}, "mean_basin_volumes_Å3": {"K": 23.8, "Ti": 6.7, "Mo": 8.4, "O": 15.2}}, "structure": {"cell": {"a": 7.263, "c": 17.538}, "sites": [["K", "6c", 0, 0, 0.3483], ["Ti", "3a", 0, 0, 0], ["Mo", "9d", 0.5, 0, 0.5], ["O", "18h", 0.1223, 0.8777, 0.1888], ["O", "18h", 0.125, 0.875, 0.9354]], "relaxed_in": "r²SCAN", "starting_structure": "a calculated one from the Alexandria database"}, "ground_state": {"method": "r²SCAN", "program": "our DFT code", "energy_above_hull_meV_per_atom": 82, "magnetic_order": "none"}, "notes_on_the_results": {"notes": ["The basins leave out 2% of the cell, where the density is under 0.001 electrons per bohr³."]}, "run_times": {"this_property": ["Our DFT code, r²SCAN single point with Bader charges (18 atoms, 175 k-points): 22 s on 4 vCPUs (Intel Xeon)."]}}